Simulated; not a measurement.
{"property": "migration barrier of a dopant or an impurity", "host": "C", "host_structure": "diamond-cubic", "guest": "Al", "defect": "interstitial Al", "charge": 1, "unpaired_electrons": 0, "choice_of_charge": "A rough first look in r²SCAN tried the charges +3 and +1. This one was taken as the lowest of those over part of the gap. It needn't be the stable one at a given Fermi level.", "definition": "The highest point of the lowest path that was found on which the guest can travel without end in at least one direction, counted from the defect's lowest form (a form is a relaxed local minimum), at a fixed charge and spin. As for diffusion in equilibrium, the path needn't pass through that form, though a guest that starts there has to get out of it first. The guest may take a host atom's site while that atom stays beside it (within 3.3 Å for the lowest form, unless the path has a lower one, and about 4.7 Å on the way, or 0.3 Å more in the larger cell). It leaves out the energy to form the defect, and any trapping at others.", "method": "Plane-wave PAW DFT in our DFT code, on the host's r²SCAN lattice, with the supercell fixed and all atoms free. Forms were relaxed from many starts and joined by climbing-image elastic bands, in r²SCAN at 420 eV, in 128 sites with one mean-value k-point. The search then went on from its low forms and hops in 432 sites with the Γ point. In all it took 91 relaxations and 76 bands in r²SCAN. r²SCAN's barrier is from single points on the deciding structures, at 520 eV with one mean-value k-point. HSE06's adds to each of those the change from r²SCAN to HSE06 in the 128-site cell, where both relaxed the forms and the bands. HSE06 had no search of its own. The barrier has no spin polarisation. Single points at 420 eV, with the searches' k-points, then tested the lowest form and the highest saddle against r²SCAN's triplet and, if that lay under 2.5 eV above, against a start with opposite spins. Warnings about magnetism can come from those. A charged cell has a uniform background, and no correction, which would nearly cancel in a barrier. There is no zero-point, thermal, spin–orbit or added dispersion term.", "known_errors": "Against measured barriers of interstitials, r²SCAN missed 13 in covalent semiconductors, mostly silicon, by 0.11 eV on average (at worst 0.75 too low); 5 of H, Li and He in TiO₂, SnO₂ and In₂O₃ by 0.42 eV on average (at worst 1.15 too low); and 10 loosely measured ones, most in nitrides, by 0.43 eV on average (at worst 1.15 too low). HSE06 did about as well. None was of a halogen or in HfO₂, ZrO₂ or Al₂O₃, and a measured barrier can include trapping or be along a harder direction. The search can miss a lower form or path. A second one, with other random starts and twice the effort, moved 3 of 97 barriers by over 0.1 eV. VASP, on the same structures, came within 0.02 eV of 18 r²SCAN barriers of closed-shell defects in hosts with a gap, on average, and 0.11 at worst.", "migration_barrier_eV": {"r2SCAN": 0.46, "HSE06": 0.58}, "r2SCAN_barrier_is_for_travel": "in all three dimensions", "directions": {"about": "These are r²SCAN's as relaxed, and those by extent count from form A. Directions and planes are in the conventional cell, and stand for their equivalents, which together may span more dimensions than one path does. All but the lowest had a lighter search, and so are upper bounds.", "r2SCAN_barriers_by_extent_of_travel_eV": {"in all three dimensions": 0.48}}, "path": {"about": "Structures and energies here are r²SCAN's as relaxed, before the final single points, and energies count from form A. A letter stands for all of a form's copies by symmetry, and a hop may be taken either way. Up to five of the lowest forms are listed, with those on the path. Other atoms than those named may lie well off their sites.", "forms": {"A": {"r2SCAN_energy_eV": 0.0, "is": "Al between the sites. Nearest to the guest are 9 C at 1.68 to 1.98 Å."}, "B": {"r2SCAN_energy_eV": 0.3, "is": "Al between the sites. Nearest to the guest are 10 C at 1.74 to 2.12 Å."}, "C": {"r2SCAN_energy_eV": 0.43, "is": "Al on a site of C, with a displaced C atom 2.9 Å from it. Nearest to the guest are 4 C at 1.77 to 1.92 Å and 1 C at 2.18 Å."}, "D": {"r2SCAN_energy_eV": 0.69, "is": "Al 0.4 Å from a site of C, with a displaced C atom 1.8 Å from it. Nearest to the guest are 4 C at 1.74 to 1.82 Å and 1 C at 2.14 Å."}}, "hops": [{"hop": 1, "between": ["A", "A"], "largest_moves": "Al by 1.3 Å", "r2SCAN_energies_along_it_eV": [0.0, 0.11, 0.48, 0.11, 0.0], "is_the_highest": true}], "a_sequence_of_hops_that_repeats": [1], "at_the_highest_saddle": "Nearest to the guest are 6 C at 1.73 to 1.83 Å."}, "r2SCAN_as_relaxed_by_sites_in_the_supercell_eV": {"128": 0.52, "432": 0.48, "128, for the larger cell's form and saddle": 0.49}, "structures": {"about": "The cells are the host's r²SCAN ones. The atoms are those within 4.5 Å of the guest, in Å from it, as r²SCAN relaxed them. The saddle needn't lie beside the lowest form.", "space_group": "Fd-3m (227)", "conventional_cell_ang": [[3.56, 0.0, 0.0], [0.0, 3.56, 0.0], [0.0, 0.0, 3.56]], "supercell_ang": [[0.0, 10.68, 10.68], [10.68, 0.0, 10.68], [10.68, 10.68, 0.0]], "lowest_form": ["Al 0.00 0.00 0.00", "C -0.35 -1.16 1.16", "C -1.68 0.30 -0.30", "C -0.72 1.13 -1.13", "C 1.30 0.98 0.87", "C 1.30 -0.87 -0.98", "C 0.39 -1.88 0.05", "C 0.39 -0.05 1.88", "C 0.32 1.95 -0.11", "C 0.32 0.10 -1.95", "C 2.18 0.06 -0.06", "C -2.38 1.01 0.78", "C -2.38 -0.78 -1.01", "C -0.55 0.93 2.62", "C -0.55 -2.62 -0.93", "C -1.44 1.84 1.69", "C -1.44 -1.69 -1.84", "C -1.44 -1.80 1.80", "C -0.56 2.76 0.82", "C -0.56 -0.82 -2.76", "C 1.31 -2.69 0.86", "C 1.31 -0.86 2.69", "C -1.50 1.97 -1.97", "C 1.24 2.77 -0.98", "C 1.24 0.98 -2.77", "C 3.04 -0.84 0.84", "C 2.16 -1.75 1.75", "C 3.03 0.96 -0.96", "C 2.14 1.86 1.74", "C 2.14 -1.74 -1.86", "C 2.12 1.85 -1.85", "C -2.32 -0.84 2.61", "C -2.32 -2.61 0.84", "C -3.21 0.07 1.69", "C -3.21 -1.69 -0.07", "C -3.27 1.90 -0.08", "C -3.27 0.08 -1.90", "C -2.37 2.79 -0.98", "C -2.37 0.98 -2.79", "C -1.44 0.05 3.51", "C -1.44 -3.51 -0.05", "C -0.55 -2.68 2.68", "C -1.45 3.65 -0.08", "C -1.45 0.08 -3.65", "C 0.35 1.84 3.50", "C 0.35 -3.50 -1.84", "C 0.36 -1.75 3.55", "C 0.36 -3.55 1.75", "C 1.23 2.74 2.61", "C 1.23 -2.61 -2.74", "C -0.56 2.80 -2.80", "C 0.34 3.64 1.71", "C 0.34 -1.71 -3.64", "C 3.03 0.95 2.62", "C 3.03 -2.62 -0.95", "C 0.34 3.65 -1.87", "C 0.34 1.87 -3.65", "C 2.17 0.05 3.54", "C 2.17 -3.54 -0.05", "C 3.02 2.74 0.82", "C 3.02 -0.82 -2.74", "C 2.13 3.64 -0.07", "C 2.13 0.07 -3.64", "C -4.10 -0.82 0.82", "C 3.92 -1.72 -0.06", "C 3.92 0.06 1.72", "C 3.91 1.85 -0.07", "C 3.91 0.07 -1.85", "C -4.13 0.97 -0.97", "C -2.32 2.73 2.60", "C -2.32 -2.60 -2.73"], "highest_saddle": ["Al 0.00 0.00 0.00", "C 0.74 -1.55 0.23", "C -0.23 1.55 -0.74", "C -1.58 0.33 0.70", "C -0.70 -0.33 1.58", "C 0.65 0.52 -1.63", "C 1.63 -0.52 -0.65", "C -1.21 -1.32 -1.40", "C 1.40 1.32 1.21", "C -2.20 -0.47 -0.46", "C 0.46 0.47 2.20", "C -0.29 -2.28 -0.57", "C 0.57 2.28 0.29", "C -0.32 -0.43 -2.37", "C 2.37 0.43 0.32", "C -2.24 1.42 1.32", "C -1.32 -1.42 2.24", "C -1.23 2.28 -1.49", "C 1.49 -2.28 1.23", "C 2.42 -1.37 -1.51", "C 1.51 1.37 -2.42", "C -3.01 0.45 -1.40", "C 1.41 -0.45 3.01", "C -2.15 -2.26 1.26", "C -1.26 2.26 2.15", "C -1.22 -3.12 0.36", "C -0.36 3.12 1.22", "C -3.07 -1.38 0.37", "C -0.37 1.38 3.07", "C -2.12 1.34 -2.32", "C 2.32 -1.34 2.12", "C -1.23 0.46 -3.23", "C 3.23 -0.46 1.23", "C 0.56 -3.16 -1.47", "C 1.47 3.16 -0.56", "C 0.57 -1.34 -3.24", "C 3.24 1.34 -0.56", "C 1.46 -2.25 -2.36", "C 2.36 2.25 -1.46", "C -3.04 2.26 0.36", "C -0.35 -2.26 3.04", "C -2.12 3.13 -0.55", "C 0.55 -3.13 2.12", "C -3.10 0.46 2.20", "C -2.20 -0.46 3.10", "C -2.11 -2.21 -2.31", "C 2.31 2.21 2.11", "C -0.34 3.16 -2.37", "C 2.37 -3.16 0.34", "C 0.56 2.26 -3.26", "C 3.26 -2.25 -0.56", "C 2.37 0.45 -3.27", "C 3.27 -0.45 -2.37", "C -3.94 -0.45 1.26", "C -1.26 0.45 3.94", "C -3.91 1.34 -0.53", "C 0.53 -1.34 3.91", "C -1.24 4.02 0.34", "C -0.34 -4.02 1.24", "C 1.45 -4.03 -0.56", "C 0.56 4.03 -1.45", "C -0.34 1.35 -4.12", "C 4.12 -1.35 0.34", "C 1.45 -0.44 -4.13", "C 4.13 0.44 -1.45"]}, "warnings_in_any_run_including_those_set_aside": {"cutoff_below_recommended": "The cutoff of 420 eV is below the recommended 500 eV.", "neb_end_point": "The first end point is at least 0.018 eV higher than another geometry on the same side of the energy maximum, so the barrier from this end point is underestimated.", "lost_moment": "An atom or the cell lost its initial magnetic moment."}, "run_times": ["a first look at one charge, with several r²SCAN relaxations side by side, in our DFT code (129 atoms): 88 s on 16 vCPUs (AMD EPYC).", "a stretch of the search, which is many r²SCAN relaxations and elastic bands, in our DFT code, 3 runs (129 to 433 atoms): 1,335 to 6,406 s each on 16 vCPUs (AMD EPYC).", "r²SCAN single point, in our DFT code, 2 runs (129 atoms): 14 to 15 s each on 16 vCPUs (AMD EPYC).", "r²SCAN single point, at the higher cutoff and on the finer mesh, in our DFT code, 3 runs (433 atoms): 48 to 77 s each on 16 vCPUs (AMD EPYC).", "relaxations in r²SCAN and then in HSE06, in our DFT code (129 atoms): 56 s on 16 vCPUs (AMD EPYC).", "elastic bands in r²SCAN and then in HSE06, with their ends' relaxations, in our DFT code, 2 runs (129 atoms): 438 to 451 s each on 16 vCPUs (AMD EPYC).", "HSE06 single point, in our DFT code (129 atoms): 43 s on 16 vCPUs (AMD EPYC).", "r²SCAN single points that test a closed shell against spin-polarised states, in our DFT code (433 atoms): 285 s on 16 vCPUs (AMD EPYC).", "r²SCAN and HSE06 single points that test a closed shell against spin-polarised states, in our DFT code, 2 runs (129 atoms): 271 to 307 s each on 16 vCPUs (AMD EPYC)."]}